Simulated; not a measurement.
{"formula": "Rb2BrCl4", "space_group": "P2_1/m", "property": "band gap", "method": {"name": "HSE06, without phonons or spin–orbit coupling", "program": "dft", "known_error": "In our tests HSE06 closed several narrow gaps, of up to 0.3 eV, and an optical one of 0.75 eV. A zero can also be false where the real crystal has a lower symmetry."}, "notes": ["The calculation keeps the crystal's symmetry, so it could miss a gap that needs orbitals or charges to order, or atoms to pair."], "caution": "The crystal's structure or ground state is in some doubt; see the notes after the results.", "values": {"band_gap_eV": 0.0}, "structure": {"cell": {"a": 8.52, "b": 5.381, "c": 9.385, "beta": 92.63}, "sites": [["Rb", "2e", 0.0263, 0.25, 0.205], ["Rb", "2e", 0.4915, 0.25, 0.2454], ["Br", "2e", 0.0978, 0.25, 0.6101], ["Cl", "2e", 0.3762, 0.25, 0.5851], ["Cl", "2e", 0.8153, 0.25, 0.6424], ["Cl", "4f", 0.2657, 0.0004, 0.981]], "relaxed_in": "r²SCAN+rVV10", "starting_structure": "a calculated one from the Alexandria database"}, "ground_state": {"method": "r²SCAN+rVV10", "program": "dft", "energy_above_hull_meV_per_atom": 73, "band_gap_eV": 0.0, "magnetic_order": "none"}, "notes_on_the_results": {"notes": ["The remaining notes are on the crystal's structure and ground state.", "The crystal's relaxation moved far from the starting structure.", "In our runs, under 1% of the halogen-rich crystals that began from a measured structure were metals without moments. So the real crystal may distort, split its valences or take moments, and have a gap, though HSE06 seldom opened one in such a metal's own structure."]}, "run_times": {"this_property": ["HSE06 single point with band energies (14 atoms, 48 k-points, bands at 8 k-points): 28 s on 32 vCPUs (Intel Xeon)."]}}